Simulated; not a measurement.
{"material": "amorphous SiO₂/largely crystalline HfO₂ with an oxide layer of 75% Be and 25% Ga", "family": "dipole layers between amorphous silica and largely crystalline hafnia", "design": {"dopant": "Ga", "codopant": "Be", "share": 75}, "added_cations_1e14_per_cm2": {"Be": 5.44, "Ga": 1.81}, "method": "Learned potentials made this structure. NEP89 quenched the two films, and PET-MAD relaxed them, and then, with every mass set to 25 u, melted the middle of the stack at 5000 K, held it at 3200 K for 4.5 ps, cooled it to 1400 K in 9 ps and then to 100 K, and relaxed it. r²SCAN at 500 eV (PAW, Γ point, dipole correction) then relaxed it for up to 12 steps, towards 0.12 eV/Å. Atoms tagged 0 stayed where the potentials put them, and those tagged 2 moved as one body. The undoped stacks' and crystalline oxides' values were calculated beforehand in the DFT code, with the same PAW files. A threshold shift is the vacuum step of a blank, which is the same stack with a layer of HfO₂, less this stack's.", "check_against_measurements": "This method missed its check: for six elements, differences between mean shifts were 0.32 V off, where 0.25 was allowed and predicting no change gives 0.44. That supports a large change's direction, and not its size. The other quantities are unchecked. No measured shift was compared for Be. No measured shift was compared for Ga.", "limits": "There is no silicon channel, gate metal or fixed charge, and the layer was put at the interface by hand. The potentials have no explicit long-range electrostatics. PET-MAD's energies favour large dipoles more than r²SCAN's do, so it probably exaggerates differences between layers. The slab's free faces can set its gap. The melt's height is fixed by an assumed volume for each oxide, which the added thickness mostly repeats.", "note": "This is one small glass. Its step scatters from glass to glass by 0.6 to 1.2 V, depending on the layer, so only the mean of many is a prediction. A state's shares are as the DFT code divides it among the atoms, and another division would give other shares.", "zero_of_the_shifts": "The blank only adds HfO₂ to HfO₂, which should shift nothing, yet its vacuum step lies 0.26 ± 0.05 V from that of the stack with no layer, for an unknown cause. So the zero of these shifts is unsure by about that much, and those from the blank were mostly more negative than the measured ones.", "threshold_shift_of_all_cells_V": {"mean": 0.144, "standard_error": 0.078, "cells": 127, "mean_from_the_stack_with_no_layer": 0.412}, "r2SCAN": {"vacuum_step_hafnia_less_silica_eV": -1.2, "slab_gap_eV": 4.321, "highest_filled_state_shares": {"Si": 0.0, "O": 0.95, "Hf": 0.05, "Be": 0.0, "Ga": 0.0}, "lowest_empty_state_shares": {"Si": 0.0, "O": 0.42, "Hf": 0.57, "Be": 0.0, "Ga": 0.0}, "threshold_shift_V": -0.4, "largest_force_left_eV_per_angstrom": 0.065, "dopants": {"Be": {"effective_coordination_number": 3.01, "oxygen_bond_angstrom": 1.556, "share_of_its_oxygens_on_Si": 0.61, "share_of_its_oxygens_on_Hf": 0.44}, "Ga": {"effective_coordination_number": 4.71, "oxygen_bond_angstrom": 1.922, "share_of_its_oxygens_on_Si": 0.5, "share_of_its_oxygens_on_Hf": 0.6}}, "Si_O_Si_bridges": 39, "oxygens_on_one_Si": 17, "O_O_bonds": 0}, "structure_from_the_learned_potentials": {"cell_angstrom": [10.5, 10.5, 28.0], "elements": "Si Si Si Si O Si O O O O O O O O Si O Si O O O O Si Si O Si O Si Si O Si O Si O O Si O O Si Si O Si O O O Si O Si O O O O O O O O Si O O O Si O O O O O O Si O O O Si O O O O Hf Hf Hf O O Hf O Hf O Hf O O Hf O O Hf Hf O O Hf Hf O O Hf Hf O O O O Hf O O Hf O Hf O O Hf O O O O O O O Hf O O O O Hf Hf O O O O O Hf Hf O O O O O O O O Hf Hf O O Be O Be Be Be O Ga O O Be Be O O Ga O", "tags": "10110101010010101001100110010000001010010001110011011111001011010101111012222222211112211112212111111122111221212121221211121121221112221212222211111111111111111", "positions_angstrom": [[5.48, 0.858, 14.418], [0.029, 0.477, 6.369], [5.912, 2.297, 11.825], [1.332, 1.126, 10.031], [0.359, 4.674, 5.73], [9.917, 3.499, 11.039], [9.82, 3.483, 7.752], [4.26, 0.339, 15.322], [0.684, 6.24, 7.94], [7.046, 1.385, 11.128], [0.181, 1.954, 5.718], [3.672, 9.9, 8.022], [10.358, 7.452, 10.272], [10.15, 7.222, 5.741], [4.432, 4.007, 9.628], [7.643, 7.976, 5.819], [10.273, 6.206, 9.303], [6.54, 6.491, 7.617], [8.519, 3.264, 5.449], [5.919, 10.351, 9.365], [8.834, 9.136, 13.401], [5.299, 6.483, 8.629], [2.772, 0.63, 7.42], [4.993, 1.147, 12.76], [7.062, 10.39, 10.51], [7.267, 3.893, 7.672], [9.726, 9.904, 8.89], [1.939, 5.033, 11.098], [4.418, 3.445, 8.121], [9.18, 8.419, 6.246], [9.658, 9.838, 5.57], [4.358, 3.107, 6.55], [4.987, 6.878, 5.538], [2.139, 1.494, 8.648], [9.643, 4.217, 14.216], [1.559, 10.446, 6.578], [6.618, 10.214, 14.245], [0.732, 6.16, 6.31], [6.57, 6.749, 6.029], [5.118, 7.928, 9.283], [3.713, 6.039, 6.201], [9.44, 8.628, 7.865], [3.912, 6.239, 7.805], [4.876, 2.891, 10.724], [4.563, 9.445, 9.323], [1.886, 3.936, 12.234], [8.556, 4.02, 8.626], [9.779, 0.637, 7.814], [6.086, 2.196, 14.996], [9.717, 5.805, 14.367], [2.232, 6.563, 5.808], [0.223, 2.211, 10.516], [5.448, 5.281, 9.705], [6.546, 7.69, 13.67], [8.559, 3.434, 10.137], [7.27, 9.087, 13.231], [7.074, 5.351, 5.378], [8.817, 5.601, 8.95], [9.667, 3.693, 12.622], [9.993, 3.36, 6.141], [1.992, 6.56, 11.442], [2.31, 1.274, 11.361], [3.708, 4.437, 5.853], [0.6, 10.178, 9.778], [3.584, 1.677, 6.462], [0.324, 4.846, 10.377], [7.146, 3.866, 6.047], [2.935, 4.51, 9.943], [3.685, 9.623, 10.632], [6.755, 9.353, 11.706], [2.034, 8.312, 13.905], [5.812, 2.971, 5.817], [8.011, 2.585, 18.065], [0.696, 6.614, 22.569], [7.7, 6.613, 22.562], [4.199, 10.495, 21.091], [5.949, 2.659, 22.192], [7.699, 10.497, 21.093], [5.949, 4.13, 20.799], [9.451, 6.658, 20.606], [9.448, 2.659, 22.198], [7.736, 0.261, 19.01], [4.222, 9.803, 17.0], [6.071, 0.311, 17.248], [1.449, 1.646, 15.098], [5.95, 6.657, 20.606], [9.45, 4.13, 20.807], [4.013, 4.24, 17.318], [7.438, 6.095, 15.983], [5.925, 3.67, 17.298], [7.665, 9.347, 17.382], [7.7, 5.244, 21.088], [7.695, 3.807, 22.619], [0.73, 5.432, 18.947], [0.699, 5.246, 21.094], [5.848, 6.929, 15.298], [2.467, 3.014, 16.785], [0.3, 0.418, 14.183], [0.659, 9.256, 17.02], [2.357, 1.609, 18.451], [3.903, 5.499, 18.834], [8.247, 3.676, 14.952], [2.446, 1.41, 20.609], [2.448, 9.383, 20.808], [9.521, 1.327, 18.555], [4.152, 2.655, 18.671], [4.442, 5.528, 15.699], [0.697, 10.497, 21.094], [5.951, 1.407, 20.608], [7.8, 4.357, 17.092], [2.445, 6.661, 20.61], [0.768, 0.23, 18.971], [4.199, 5.245, 21.09], [9.683, 5.308, 16.9], [4.201, 6.612, 22.564], [5.773, 8.414, 16.598], [9.448, 9.381, 20.802], [4.2, 3.804, 22.617], [3.953, 0.167, 18.809], [5.95, 9.379, 20.802], [6.079, 1.828, 18.496], [7.901, 8.107, 18.774], [7.916, 5.294, 18.855], [0.698, 1.364, 22.569], [9.285, 7.885, 16.586], [9.368, 6.755, 18.495], [2.449, 2.659, 22.194], [2.053, 0.395, 16.758], [7.697, 9.055, 22.619], [0.696, 9.057, 22.62], [0.577, 7.968, 18.551], [0.824, 8.482, 12.774], [2.278, 6.752, 18.528], [2.448, 7.909, 22.196], [4.2, 9.054, 22.618], [0.699, 3.807, 22.622], [2.148, 5.595, 16.724], [7.699, 1.364, 22.568], [2.889, 8.329, 17.414], [4.198, 1.362, 22.563], [2.449, 4.131, 20.805], [9.448, 1.41, 20.612], [5.949, 7.907, 22.192], [9.448, 7.908, 22.192], [9.442, 10.455, 17.043], [6.561, 3.377, 12.772], [0.839, 7.581, 11.478], [3.145, 9.408, 13.501], [10.265, 9.582, 13.528], [2.962, 6.052, 15.423], [6.987, 3.109, 14.204], [1.174, 8.639, 15.262], [3.475, 0.02, 12.161], [0.432, 2.709, 18.108], [8.502, 10.072, 9.892], [9.176, 6.484, 15.671], [2.299, 2.512, 12.407], [2.703, 2.013, 13.755], [2.835, 6.962, 14.268], [0.773, 4.254, 17.031], [0.329, 3.448, 15.146]]}, "structure_after_r2SCAN": {"cell_angstrom": [10.5, 10.5, 28.0], "elements": "Si Si Si Si O Si O O O O O O O O Si O Si O O O O Si Si O Si O Si Si O Si O Si O O Si O O Si Si O Si O O O Si O Si O O O O O O O O Si O O O Si O O O O O O Si O O O Si O O O O Hf Hf Hf O O Hf O Hf O Hf O O Hf O O Hf Hf O O Hf Hf O O Hf Hf O O O O Hf O O Hf O Hf O O Hf O O O O O O O Hf O O O O Hf Hf O O O O O Hf Hf O O O O O O O O Hf Hf O O Be O Be Be Be O Ga O O Be Be O O Ga O", "tags": "10110101010010101001100110010000001010010001110011011111001011010101111012222222211112211112212111111122111221212121221211121121221112221212222211111111111111111", "positions_angstrom": [[5.523, 0.65, 14.328], [0.029, 0.477, 6.369], [5.888, 2.228, 11.792], [1.318, 1.081, 9.984], [0.359, 4.674, 5.73], [9.906, 3.428, 10.954], [9.82, 3.483, 7.752], [4.227, 0.288, 15.201], [0.684, 6.24, 7.94], [7.043, 1.332, 11.112], [0.181, 1.954, 5.718], [3.672, 9.9, 8.022], [10.344, 7.431, 10.238], [10.15, 7.222, 5.741], [4.435, 3.987, 9.623], [7.643, 7.976, 5.819], [10.274, 6.181, 9.287], [6.54, 6.491, 7.617], [8.519, 3.264, 5.449], [5.934, 10.331, 9.31], [8.806, 8.963, 13.288], [5.299, 6.483, 8.629], [2.772, 0.63, 7.42], [5.021, 1.044, 12.71], [7.056, 10.347, 10.473], [7.267, 3.893, 7.672], [9.726, 9.904, 8.89], [1.931, 4.973, 11.056], [4.418, 3.445, 8.121], [9.18, 8.419, 6.246], [9.658, 9.838, 5.57], [4.358, 3.107, 6.55], [4.987, 6.878, 5.538], [2.139, 1.494, 8.648], [9.667, 4.04, 14.094], [1.559, 10.446, 6.578], [6.52, 9.883, 14.165], [0.732, 6.16, 6.31], [6.57, 6.749, 6.029], [5.1, 7.922, 9.288], [3.713, 6.039, 6.201], [9.44, 8.628, 7.865], [3.912, 6.239, 7.805], [4.863, 2.842, 10.697], [4.56, 9.446, 9.327], [1.89, 3.897, 12.214], [8.556, 4.02, 8.626], [9.779, 0.637, 7.814], [6.312, 1.895, 14.885], [9.676, 5.627, 14.192], [2.232, 6.563, 5.808], [0.19, 2.162, 10.39], [5.433, 5.274, 9.708], [6.566, 7.41, 13.441], [8.521, 3.406, 10.113], [7.246, 8.852, 13.097], [7.074, 5.351, 5.378], [8.817, 5.601, 8.95], [9.681, 3.504, 12.531], [9.993, 3.36, 6.141], [2.011, 6.507, 11.352], [2.269, 1.239, 11.303], [3.708, 4.437, 5.853], [0.62, 10.122, 9.744], [3.584, 1.677, 6.462], [0.315, 4.797, 10.345], [7.146, 3.866, 6.047], [2.921, 4.443, 9.912], [3.721, 9.658, 10.652], [6.736, 9.252, 11.604], [2.022, 8.149, 13.785], [5.812, 2.971, 5.817], [7.912, 2.289, 17.849], [0.577, 6.257, 22.312], [7.58, 6.256, 22.305], [4.08, 10.138, 20.835], [5.829, 2.302, 21.935], [7.579, 10.14, 20.836], [5.829, 3.773, 20.543], [9.332, 6.301, 20.35], [9.328, 2.302, 21.942], [7.631, -0.063, 18.76], [4.099, 9.521, 16.744], [5.951, -0.016, 17.047], [1.44, 1.446, 14.965], [5.83, 6.3, 20.35], [9.33, 3.773, 20.551], [3.927, 3.934, 17.095], [7.283, 5.794, 15.743], [5.821, 3.359, 17.084], [7.53, 9.032, 17.114], [7.58, 4.887, 20.832], [7.575, 3.45, 22.363], [0.654, 5.05, 18.679], [0.58, 4.889, 20.838], [5.719, 6.631, 15.0], [2.387, 2.706, 16.613], [0.282, 0.242, 14.044], [0.538, 8.979, 16.844], [2.275, 1.285, 18.234], [3.797, 5.174, 18.607], [8.305, 3.442, 14.822], [2.326, 1.053, 20.353], [2.328, 9.026, 20.551], [9.398, 1.002, 18.301], [4.066, 2.321, 18.453], [4.354, 5.188, 15.457], [0.577, 10.14, 20.838], [5.831, 1.05, 20.352], [7.681, 4.053, 16.865], [2.326, 6.304, 20.354], [0.648, -0.121, 18.71], [4.079, 4.888, 20.834], [9.55, 5.055, 16.696], [4.081, 6.254, 22.308], [5.635, 8.105, 16.303], [9.328, 9.024, 20.546], [4.08, 3.447, 22.361], [3.824, -0.188, 18.575], [5.83, 9.022, 20.546], [5.992, 1.519, 18.269], [7.728, 7.8, 18.527], [7.794, 4.984, 18.626], [0.579, 1.007, 22.313], [9.119, 7.607, 16.36], [9.2, 6.475, 18.262], [2.329, 2.302, 21.938], [1.997, 0.077, 16.54], [7.578, 8.698, 22.363], [0.576, 8.7, 22.364], [0.453, 7.61, 18.302], [0.837, 8.393, 12.644], [2.182, 6.446, 18.281], [2.328, 7.552, 21.939], [4.08, 8.697, 22.362], [0.579, 3.45, 22.365], [2.059, 5.319, 16.485], [7.579, 1.007, 22.312], [2.806, 8.018, 17.211], [4.078, 1.005, 22.307], [2.329, 3.774, 20.549], [9.329, 1.053, 20.356], [5.83, 7.55, 21.935], [9.328, 7.551, 21.936], [9.316, 10.146, 16.793], [6.515, 3.326, 12.736], [0.87, 7.531, 11.368], [3.125, 9.281, 13.463], [10.241, 9.41, 13.409], [2.9, 5.784, 15.219], [7.062, 2.904, 14.076], [1.076, 8.37, 15.096], [3.403, 0.017, 12.202], [0.319, 2.362, 17.836], [8.521, 10.076, 9.899], [9.035, 6.226, 15.476], [2.28, 2.462, 12.327], [2.7, 1.827, 13.613], [2.88, 6.815, 14.133], [0.659, 4.013, 16.91], [0.357, 3.273, 14.987]]}, "run_times": ["melt and quench of 2 cells with the learned potential PET-MAD, 64 runs (161 atoms): 1,880 to 5,848 s each on 4 vCPUs (AMD EPYC, Intel Xeon).", "r²SCAN relaxation, 127 runs (161 atoms): 128 to 845 s each on 16 vCPUs (AMD EPYC, Intel Xeon).", "HSE06 single point, 4 runs (161 atoms): 317 to 617 s each on 16 vCPUs (AMD EPYC)."]}